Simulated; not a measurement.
{"formula": "BaRhIn4", "space_group": "Pmma", "property": "relaxed structure and formation energy", "method": {"name": "r²SCAN", "program": "dft", "known_error": "On alloys and other crystals with few anions or none in our tests, it missed measured formation enthalpies by 0.05 eV per atom and volumes by 1.5% on average. Its competing phases and elements may have used any of our builds. Put on one zero, their energies agreed within 0.13 meV per atom in nine of ten, but about one magnetic run in fifty ended in another state."}, "notes": ["A learned potential took the relaxation's first steps, and DFT finished it. No distortion of lower symmetry was looked for, except any that an order of spins or orbitals brings, so the crystal may be unstable against one.", "The hull is built from a list of measured and predicted phases of these elements, in the same method. Most of those were relaxed by a learned potential and then loosely by DFT, which in a few left the potential's cell as it was.", "In our tests the cohesive energies of 22 transition metals missed by 0.4 eV per atom on average, and a compound carries its elements' errors in proportion.", "The states at the Fermi level are averaged over about 0.1 eV.", "A label such as In1 counts that element's sites, in the structure's order.", "The formation energy is relative to bcc Ba, fcc Rh and tetragonal In.", "Our list of phases has no other structure of this formula, so none was compared."], "values": {"formation_energy_eV_per_atom": -0.542, "energy_above_hull_meV_per_atom": 17, "cohesive_energy_eV_per_atom": 3.39, "band_gap_eV": 0.0, "states_at_fermi_level_per_eV_per_atom": 0.29, "unenhanced_sommerfeld_coefficient_mJ_per_K2_per_mol_of_atoms": 0.69, "density_g_per_cm3": 7.56, "volume_Å3_per_atom": 25.61, "magnetic_order": "none", "dimensions_of_bonding": 3, "is_polar": false, "nearest_neighbours_Å": {"Rh–In": 2.6, "Ba–Rh": 3.41}, "neighbours": {"Ba": "1 Rh at 3.41 Å and 12 In at 3.50 to 3.84 Å", "Rh": "8 In (2 at 2.60, 4 at 2.86 and 2 at 2.90 Å) and 1 Ba at 3.41 Å", "In1": "2 Rh at 2.60 Å (180° apart), 8 In (4 at 3.13 and 4 at 3.27 Å) and 2 Ba at 3.84 Å", "In2": "2 Rh at 2.90 Å, 8 In (4 at 3.13, 2 at 3.20 and 2 at 3.35 Å) and 2 Ba at 3.50 Å [distorted cuboctahedron]", "In3": "2 Rh at 2.86 Å (101° apart), 6 In at 3.15 to 3.54 Å and 4 Ba (2 at 3.64 and 2 at 3.69 Å)"}, "lowest_mixture_of_other_formulas": [{"formula": "Ba2Rh4In13", "space_group": "Cmc2_1", "share_of_atoms": 0.603, "formation_energy_eV_per_atom": -0.516, "structure_is_by_analogy": true}, {"formula": "BaIn2", "space_group": "Imma", "share_of_atoms": 0.309, "formation_energy_eV_per_atom": -0.655, "structure_is_from": "the Materials Project"}, {"formula": "Rh5In6", "space_group": "P-3m1", "share_of_atoms": 0.087, "formation_energy_eV_per_atom": -0.512, "structure_is_from": "our own calculations"}], "energy_above_that_mixture_meV_per_atom": 17}, "structure": {"cell": {"a": 8.698, "b": 4.42, "c": 7.994}, "sites": [["Ba", "2e", 0.25, 0, 0.3955], ["Rh", "2e", 0.25, 0, 0.8215], ["In", "2a", 0, 0, 0], ["In", "2f", 0.25, 0.5, 0.0565], ["In", "4j", 0.0691, 0.5, 0.7083]], "relaxed_in": "r²SCAN", "before_relaxation": {"source": "a calculated one, made by putting other elements into a structure from the Materials Project or the Crystallography Open Database and relaxing it with the learned potential PET-OMat", "space_group": "Pmma", "cell": {"a": 8.713, "b": 4.531, "c": 7.942}, "sites": [["Ba", "2e", 0.25, 0, 0.3898], ["Rh", "2e", 0.25, 0, 0.8186], ["In", "2a", 0, 0, 0], ["In", "2f", 0.25, 0.5, 0.0531], ["In", "4j", 0.0688, 0.5, 0.6977]]}}, "notes_on_the_results": {"notes": ["The relaxed crystal is itself among the listed phases, one built by analogy with a form of BaIrIn₄.", "No lower state came from starting with parallel or opposed spins."]}, "run_times": {"relaxation_and_ground_state": ["The learned potential PET-MAD, first guess at the structure, which DFT may not use (12 atoms): 18 s on 4 vCPUs (AMD EPYC).", "r²SCAN single point, 6 runs (12 atoms): from 16 s (108 k-points, light settings) to 36 s (108 k-points, spin-polarised, light settings) on 4 vCPUs (AMD EPYC), summing to 2.2 min.", "r²SCAN single point, 5 runs: from 9 s (12 atoms, 300 k-points) to 17 s (24 atoms, 54 k-points, spin-polarised, light settings) on 16 vCPUs, summing to 67 s.", "r²SCAN relaxation, 2 runs (12 atoms, 5 steps): 18 s (144 k-points) and 19 s (300 k-points) on 16 vCPUs.", "r²SCAN single point with band energies (12 atoms, 160 k-points, bands at 156 k-points): 15 s on 16 vCPUs (AMD EPYC).", "Together these used 42 vCPU-minutes."]}}